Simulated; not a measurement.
{"formula": "BaAg2SiSe4", "space_group": "I-42m", "property": "piezoelectric response", "method": {"name": "r²SCAN+rVV10, from the Berry phases and stresses of strained cells, the Born charges and the vibrations at Γ, at 0 K, with the response to a field in r²SCAN", "program": "dft", "known_error": "In our tests of r²SCAN on three crystals like wurtzite, d₃₃ was 2 to 20% from the measured one, and a soft crystal's coefficients, or those whose electrons' and atoms' parts largely cancel, can be much further off."}, "notes": ["The remaining notes are on the crystal's structure and ground state.", "r²SCAN+rVV10 puts Cu's and Ag's filled d levels too high, so such a compound's gap is typically 0.6 to 1.1 eV too narrow, and can close."], "structure": {"cell": {"a": 7.073, "c": 8.221}, "sites": [["Ag", "4d", 0, 0.5, 0.25], ["Ba", "2a", 0, 0, 0], ["Si", "2b", 0, 0, 0.5], ["Se", "8i", 0.1887, 0.1887, 0.3458]], "relaxed_in": "r²SCAN+rVV10", "starting_structure": "a calculated one from the Open Quantum Materials Database"}, "values": {"largest_longitudinal_e_C_per_m2": null, "largest_longitudinal_d_pC_per_N": null, "largest_shear_d_pC_per_N": null, "size_of_hydrostatic_d_pC_per_N": null, "largest_longitudinal_g_mV_m_per_N": null, "largest_thickness_coupling_k2_percent": null, "largest_shear_thickness_coupling_k2_percent": null, "largest_clamped_film_e31f_C_per_m2": null, "largest_harvesting_figure_GPa": null, "e_C_per_m2": null, "d_pC_per_N": null}, "ground_state": {"method": "r²SCAN+rVV10", "program": "dft", "energy_above_hull_meV_per_atom": 0, "magnetic_order": "none"}, "notes_on_the_results": {"notes": ["No reliable coefficients were found. The lowest vibration at Γ has a frequency of 15i cm⁻¹, which is within its error of zero, so the calculation can't tell whether the crystal would distort. That vibration's kinetic energy is 100% Ag."]}, "run_times": {"this_property": ["r²SCAN+rVV10 finite-difference Γ-point phonons with their ground state (8 atoms, 5×5×5 k-mesh): 43 s on 16 vCPUs (AMD EPYC).", "r²SCAN DFPT permittivity and Born charges with their ground state (8 atoms, 5×5×5 k-mesh, 5×5×5 k-mesh for the density and further k-points of its own for the field's response): 22 s on 16 vCPUs (AMD EPYC).", "Together these used 17 vCPU-minutes."]}}